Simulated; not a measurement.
{"formula": "Cs2Na(CO3)2", "space_group": "R-3m", "property": "Bader charges", "method": {"name": "r²SCAN, with Bader's analysis of the density", "program": "our DFT code", "known_error": "In our tests on over 100 crystals, our DFT code's and VASP's mean charges of an element differed by 0.01 e in the median, and by about 0.3 e at most, in perchlorates, where our DFT code's match a calculation with all the electrons."}, "notes": ["A Bader charge is not an oxidation state: in a salt it's usually smaller, and in an alloy it also counts how the atoms share the space.", "Our own script averages the atoms' charges, and gives any maximum of the density on a bond between two like atoms of a non-metal or metalloid to those atoms.", "Electrons between the atoms, as in an electride, count as an atom's unless the density has a maximum there.", "The remaining notes are on the crystal's structure and ground state.", "r²SCAN can give a metal moments that are too large, or that the real one lacks, and can choose the wrong order."], "caution": "The crystal's structure or ground state is in some doubt; see the notes after the results.", "values": {"mean_charges_e": {"Cs": 0.89, "Na": 0.92, "C": 2.37, "O": -1.24}, "mean_basin_volumes_Å3": {"Cs": 32.2, "Na": 9.0, "C": 3.1, "O": 16.8}}, "structure": {"cell": {"a": 5.857, "c": 18.214}, "sites": [["Cs", "6c", 0, 0, 0.218], ["Na", "3a", 0, 0, 0], ["C", "6c", 0, 0, 0.4042], ["O", "18h", 0.1263, 0.8737, 0.5959]], "relaxed_in": "r²SCAN", "starting_structure": "a calculated one from the Alexandria database"}, "ground_state": {"method": "r²SCAN", "program": "our DFT code", "energy_above_hull_meV_per_atom": 30, "magnetic_order": "ferromagnetic", "kind_of_order_is_decided_in_this_method": false}, "notes_on_the_results": {"notes": ["The remaining notes are on the crystal's structure and ground state.", "The magnetic order is undecided, since a rougher run with opposed spins, which are slight within the atomic spheres, ended near or below parallel spins and wasn't followed up.", "The ground state's Fermi level lies less than 0.1 eV above a gap of about 0.5 eV, with 1 electron between them for every 11 atoms, and about 0.2 eV below a gap of about 5.2 eV, with 1 hole between them for every 11 atoms. The crystal's carriers and moments are those of holes in its anions' p bands. A functional without exact exchange spreads such holes too far, and so can a hybrid on the same symmetric structure. A real crystal would probably trap them, on single anions or in bonds between two, and not be a magnetic metal."]}, "run_times": {"this_property": ["Our DFT code, r²SCAN single point with Bader charges (11 atoms, 675 k-points, spin-polarised): 28 s on 16 vCPUs (Intel Xeon)."]}}